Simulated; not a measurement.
{"formula": "CaCuScTeSe2", "space_group": "Cmcm", "property": "refractive index and optical absorption", "method": {"name": "r²SCAN by independent particles, moved to HSE06's gap, without excitons, local fields, phonons or spin–orbit coupling", "program": "dft", "known_error": "In our tests on 54 crystals with direct gaps over 1.2 eV, it missed the refractive index measured below the gap by 3% on average, while Abbe numbers were about a quarter too high, and absorption near the edge was often only half the measured."}, "notes": ["If p, d or f levels of Te form a band edge, spin–orbit coupling mixes them, which can brighten a weak or forbidden transition, though not one that parity forbids, and can shrink the spread between polarisations.", "The onsets share the error of HSE06's gap. In our tests on 80 compounds of Cu or Ag, HSE06 missed the measured gap by 0.35 eV on average, and was usually too narrow.", "Coordinates of k are in the reciprocal axes of the conventional cell.", "The remaining notes are on the crystal's structure and ground state.", "r²SCAN puts Cu's and Ag's filled d levels too high, so such a compound's gap is typically 0.6 to 1.1 eV too narrow, and can close."], "caution": "Some of these results are doubtful; see the notes after them.", "structure": {"cell": {"a": 3.955, "b": 13.538, "c": 10.691}, "sites": [["Ca", "4c", 0, 0.2161, 0.25], ["Cu", "4c", 0, 0.5243, 0.25], ["Sc", "4a", 0, 0, 0], ["Te", "4c", 0, 0.9018, 0.25], ["Se", "8f", 0, 0.3707, 0.5678]], "relaxed_in": "r²SCAN", "starting_structure": "a calculated one from the Open Quantum Materials Database"}, "values": {"refractive_index_at_long_wavelengths": 2.87, "electronic_permittivity": 8.23, "refractive_index_at_589_nm": 3.48, "refractive_index_at_589_nm_by_polarisation": {"along a": 3.33, "along b": 3.14, "along c": 3.94}, "birefringence_at_long_wavelengths": 0.229, "birefringence_at_589_nm": 0.799, "abbe_number": null, "onset_of_direct_absorption_at_1_per_μm_eV": 1.25, "onset_above_band_gap_eV": 0.18, "onset_of_direct_absorption_at_10_per_μm_eV": 2.35, "direct_absorption_at_589_nm_per_μm": 3.3, "efficiency_of_an_ideal_solar_cell_0.5_μm_thick_by_direct_absorption_percent": 21.4}, "ground_state": {"method": "r²SCAN", "program": "dft", "energy_above_hull_meV_per_atom": 61, "magnetic_order": "none"}, "notes_on_the_results": {"notes": ["Every transition is moved up by 0.50 eV, which makes the least direct gap 1.07 eV, as in HSE06. That is also its band gap.", "The transition across r²SCAN's least direct gap, at the zone-boundary point k = (0, 1, 0), is forbidden or nearly so: its Kane energy 2|p|²/m is under 0.01 eV. The first transition at that point whose mean Kane energy is 1 eV or more lies 1.36 eV higher.", "Some polarisation reaches 1 per μm at 1.17 eV, and at 2.05 eV all of them do, a spread of 0.88 eV. By axis, it is first reached at 1.17 eV along a, 1.99 eV along b and 2.05 eV along c. In between, the strongest absorption falls back to 1.3 per μm, at 2.02 eV.", "Up to 8 eV, the mean ε₂, smoothed by 0.1 eV, has peaks of 9.8 at 3.2 eV, 9.7 at 5.0 eV and 9.1 at 5.8 eV.", "Light of 589 nm lies above the direct gap, so the index there is the real part of a complex one, which we haven't tested and which can change fast with the wavelength. The mean index rises by 0.3095 from 656 to 486 nm, for an Abbe number of 8.0, which doesn't count, since the crystal absorbs at or near those wavelengths.", "Sunlight (AM1.5G) offers 45.0 mA/cm² above the band gap of 1.07 eV, of which a film 500 nm thick on a mirror, with no reflection at its front, absorbs 30.4. With only the radiative loss of a perfect absorber with that gap, a film's efficiency would be 21.4%.", "Spin–orbit coupling, which is left out, narrows the least direct gap by 0.10 eV, and may move the onsets by as much."]}, "run_times": {"this_property": ["HSE06 single point with band energies (12 atoms, 81 k-points, bands at 5 k-points): 30 s on 16 vCPUs (AMD EPYC).", "HSE06 single point (12 atoms, 81 k-points): 33 s on 16 vCPUs (AMD EPYC).", "r²SCAN single point with independent-particle optics (12 atoms, 108 k-points, 161 bands, k·p interpolation between the k-points): 1.8 min on 4 vCPUs (AMD EPYC).", "r²SCAN single point with independent-particle optics (12 atoms, 108 k-points, 1 k-point for the optics, 39 empty bands): 38 s on 4 vCPUs (AMD EPYC).", "Together these used 26 vCPU-minutes."]}}